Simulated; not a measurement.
{"formula": "Cs2HgTe", "space_group": "Fm-3m", "property": "effective masses", "method": {"name": "r²SCAN+rVV10 without spin–orbit coupling or phonons, as the bare bands' conductivity masses, averaged over each edge's carriers at 300 K", "program": "The DFT code and BoltzTraP2 26.3.1", "known_error": "In our tests against HSE06 with spin–orbit coupling, r²SCAN's mean masses were 8% off for the electrons of 12 semiconductors and 13% off for the holes of nine, which were mostly too light."}, "notes": ["The distance to the next band is the least at one k-point, among the states within 0.1 eV of the edge.", "Spin–orbit coupling on its heavy atoms can change the masses markedly.", "Coordinates of k are in the reciprocal axes of the conventional cell.", "The remaining notes are on the crystal's structure and ground state.", "The gap in r²SCAN+rVV10 is typically 20 to 30% too narrow, by our tests.", "With spin–orbit coupling a gap in r²SCAN+rVV10 is usually too narrow, so it needn't be nearer the real one than the gap without."], "structure": {"cell": {"a": 8.855}, "sites": [["Cs", "8c", 0.25, 0.25, 0.25], ["Hg", "4a", 0, 0, 0], ["Te", "4b", 0.5, 0.5, 0.5]], "relaxed_in": "r²SCAN+rVV10", "starting_structure": "a calculated one from the Materials Project"}, "values": {"electron_mass_mₑ": 0.34, "electron_density_of_states_mass_mₑ": 1.4, "effective_density_of_conduction_states_at_300_K_per_cm3": 4.1e+19, "conduction_bottom_at": "near k = (0.48, 0, 0)", "distance_to_the_next_conduction_band_eV": 0.92, "hole_mass_mₑ": 1.4, "hole_density_of_states_mass_mₑ": 5.2, "effective_density_of_valence_states_at_300_K_per_cm3": 3e+20, "valence_top_at": "L", "distance_to_the_next_valence_band_eV": 0.05}, "ground_state": {"method": "r²SCAN+rVV10", "program": "dft", "energy_above_hull_meV_per_atom": 12, "magnetic_order": "none"}, "run_times": {"this_property": ["r²SCAN+rVV10 single point with band energies, 2 runs (4 atoms, 4×4×4 k-mesh): 7 s (bands at 20 k-points) and 19 s (bands at 124 k-points) on 4 vCPUs (Intel Xeon).", "r²SCAN+rVV10 single point with band energies, 4 runs (4 atoms, 4×4×4 k-mesh): from 5 s (bands at 246 k-points) to 8 s (bands at 244 k-points) on 16 vCPUs (Intel Xeon), summing to 26 s.", "BoltzTraP2, band interpolation and Boltzmann transport (4 atoms, 5 bands, 594 irreducible k-points): 25 s on 4 vCPUs (AMD EPYC).", "Together these used 10 vCPU-minutes."]}}